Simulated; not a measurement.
{"series": "A molecule breaks one of a surface atom's bonds (the etchant: HBr; the proton's relay: none; the surface: Si₀.₅Ge₀.₅(100), with OH on each dimer's Si and H on its Ge, on alternate sides of the row; the site: 2; the atom's end groups: (OH); the atom's bonds to the solid: 3; the kind of bond: one to the solid)", "what_changes": "the bond", "about": "These values are gathered from the members' own records, and the series may have further members that aren't given here. A pair of members is compared in the methods that have both. The methods disagree on it if two put it in opposite orders, each by more than any stated margin, and it's otherwise too close to tell if one is within that margin. Signs are counted likewise. A percentage is null where the mean size is within the margin. Agreement between methods doesn't show that they're right.", "quantities": [{"quantity": "the adsorption energy, in eV", "methods_and_checks": [{"for": ["to *Ge (a back bond)", "to *Si (a back bond)"], "about": "Plane-wave PAW DFT on slabs in VASP 6.6.1, with no zero-point terms. A learned potential proposed the structures, r²SCAN+rVV10 converged them, and any other method is a single point on those. Where 17 saddles from the same search were set against experiments, mostly for small molecules on silicon and metals, r²SCAN+rVV10's energy from the gas was off by 0.38 eV on average (70% of their mean size), and too low in 16. Against seven measured activation energies of eliminations from silanes, halodisilanes and germanes in the gas, r²SCAN+rVV10 with zero-point terms was off by 0.18 eV on average (8%), and missed our mark on the changes between like reactions (0.28 eV off, or about 100% of their mean size). On those molecules ωB97M-V (7%) and CCSD(T) (5%) met our marks. The highest step of one atom's removal didn't predict the measured activation energies of eight whole etches of Si and SiO₂, and missed our mark. Three of those, all by halogens or their atoms, had a stage for which no path to a stable product was found, and the other five were off by 0.8 eV on average (about 80%). These checks, and any counts of repeated searches, are from calculations in our DFT code, another code. The quickest 26 of 28 steps that were searched afresh in both codes had the same sort of outcome, though in one a search found only a part of the path. Their r²SCAN+rVV10 barriers and other energies differed by a mean 0.018 eV (under 2%), and by at most 0.05 eV but for two reaction energies (0.13 and 0.28 eV), whose searches probably found different products. The other 2 weren't compared. RPBE has no dispersion term, so can put a state that dispersion binds, as it does a large adsorbed molecule, far too high. The methods' agreement is therefore also counted without it. A value “on a cluster” is a hybrid's on the slab, corrected to the named method on a cluster that is cut from it, and so isn't independent of that hybrid's."}, {"for": ["to *GeH (a dimer bond)"], "about": "Plane-wave PAW DFT on slabs in VASP 6.6.1, with no zero-point terms. A learned potential proposed the structures, r²SCAN+rVV10 converged them, and any other method is a single point on those. Where 17 saddles from the same search were set against experiments, mostly for small molecules on silicon and metals, r²SCAN+rVV10's energy from the gas was off by 0.38 eV on average (70% of their mean size), and too low in 16. Against seven measured activation energies of eliminations from silanes, halodisilanes and germanes in the gas, r²SCAN+rVV10 with zero-point terms was off by 0.18 eV on average (8%), and missed our mark on the changes between like reactions (0.28 eV off, or about 100% of their mean size). On those molecules ωB97M-V (7%) and CCSD(T) (5%) met our marks. The highest step of one atom's removal didn't predict the measured activation energies of eight whole etches of Si and SiO₂, and missed our mark. Three of those, all by halogens or their atoms, had a stage for which no path to a stable product was found, and the other five were off by 0.8 eV on average (about 80%). These checks, and any counts of repeated searches, are from calculations in our DFT code, another code. The quickest 26 of 28 steps that were searched afresh in both codes had the same sort of outcome, though in one a search found only a part of the path. Their r²SCAN+rVV10 barriers and other energies differed by a mean 0.018 eV (under 2%), and by at most 0.05 eV but for two reaction energies (0.13 and 0.28 eV), whose searches probably found different products. The other 2 weren't compared. RPBE has no dispersion term, so can put a state that dispersion binds, as it does a large adsorbed molecule, far too high. The methods' agreement is therefore also counted without it."}], "members": [{"member": "to *Ge (a back bond)", "note": "Its own record lists a doubt.", "r²SCAN+rVV10": -0.48, "HSE06-D3(BJ)": -0.52, "rev-vdW-DF2": -0.48, "RPBE": -0.11, "ωB97M-V on a cluster": -0.43}, {"member": "to *GeH (a dimer bond)", "note": "Its own record lists a doubt.", "r²SCAN+rVV10": -0.45, "HSE06-D3(BJ)": -0.5, "rev-vdW-DF2": -0.46, "RPBE": -0.09}, {"member": "to *Si (a back bond)", "note": "Its own record lists a doubt.", "r²SCAN+rVV10": -0.46, "HSE06-D3(BJ)": -0.5, "rev-vdW-DF2": -0.46, "RPBE": -0.1, "ωB97M-V on a cluster": -0.46}], "agreement": {"margin": 0.03, "all methods but RPBE and ωB97M-V on a cluster": {"on_each_member's_sign": {"agree": 3, "disagree": 0}, "on_each_pair's_order": {"agree": 0, "disagree": 0, "too_close_to_tell": 3}}, "all methods": {"on_each_member's_sign": {"agree": 3, "disagree": 0}, "on_each_pair's_order": {"agree": 0, "disagree": 0, "too_close_to_tell": 3}}, "HSE06-D3(BJ) against r²SCAN+rVV10": {"on_each_member's_sign": {"agree": 3, "disagree": 0}, "on_each_pair's_order": {"agree": 0, "disagree": 0, "too_close_to_tell": 3}, "mean_difference": -0.0433, "mean_absolute_difference_as_percent_of_the_mean_size": 9.4, "mean_absolute_difference_in_changes_between_members_as_percent_of_their_mean_size": null}, "rev-vdW-DF2 against r²SCAN+rVV10": {"on_each_member's_sign": {"agree": 3, "disagree": 0}, "on_each_pair's_order": {"agree": 0, "disagree": 0, "too_close_to_tell": 3}, "mean_difference": -0.00333, "mean_absolute_difference_as_percent_of_the_mean_size": 0.7, "mean_absolute_difference_in_changes_between_members_as_percent_of_their_mean_size": null}, "RPBE against r²SCAN+rVV10": {"on_each_member's_sign": {"agree": 3, "disagree": 0}, "on_each_pair's_order": {"agree": 0, "disagree": 0, "too_close_to_tell": 3}, "mean_difference": 0.363, "mean_absolute_difference_as_percent_of_the_mean_size": 78.4, "mean_absolute_difference_in_changes_between_members_as_percent_of_their_mean_size": null}, "ωB97M-V on a cluster against r²SCAN+rVV10": {"on_each_member's_sign": {"agree": 2, "disagree": 0}, "on_each_pair's_order": {"agree": 0, "disagree": 0, "too_close_to_tell": 1}, "mean_difference": 0.025, "mean_absolute_difference_as_percent_of_the_mean_size": 5.3, "mean_absolute_difference_in_changes_between_members_as_percent_of_their_mean_size": null}}}, {"quantity": "the reaction energy, in eV", "methods_and_checks": [{"for": ["to *Ge (a back bond)", "to *Si (a back bond)"], "about": "Plane-wave PAW DFT on slabs in VASP 6.6.1, with no zero-point terms. A learned potential proposed the structures, r²SCAN+rVV10 converged them, and any other method is a single point on those. Where 17 saddles from the same search were set against experiments, mostly for small molecules on silicon and metals, r²SCAN+rVV10's energy from the gas was off by 0.38 eV on average (70% of their mean size), and too low in 16. Against seven measured activation energies of eliminations from silanes, halodisilanes and germanes in the gas, r²SCAN+rVV10 with zero-point terms was off by 0.18 eV on average (8%), and missed our mark on the changes between like reactions (0.28 eV off, or about 100% of their mean size). On those molecules ωB97M-V (7%) and CCSD(T) (5%) met our marks. The highest step of one atom's removal didn't predict the measured activation energies of eight whole etches of Si and SiO₂, and missed our mark. Three of those, all by halogens or their atoms, had a stage for which no path to a stable product was found, and the other five were off by 0.8 eV on average (about 80%). These checks, and any counts of repeated searches, are from calculations in our DFT code, another code. The quickest 26 of 28 steps that were searched afresh in both codes had the same sort of outcome, though in one a search found only a part of the path. Their r²SCAN+rVV10 barriers and other energies differed by a mean 0.018 eV (under 2%), and by at most 0.05 eV but for two reaction energies (0.13 and 0.28 eV), whose searches probably found different products. The other 2 weren't compared. RPBE has no dispersion term, so can put a state that dispersion binds, as it does a large adsorbed molecule, far too high. The methods' agreement is therefore also counted without it. A value “on a cluster” is a hybrid's on the slab, corrected to the named method on a cluster that is cut from it, and so isn't independent of that hybrid's."}, {"for": ["to *GeH (a dimer bond)"], "about": "Plane-wave PAW DFT on slabs in VASP 6.6.1, with no zero-point terms. A learned potential proposed the structures, r²SCAN+rVV10 converged them, and any other method is a single point on those. Where 17 saddles from the same search were set against experiments, mostly for small molecules on silicon and metals, r²SCAN+rVV10's energy from the gas was off by 0.38 eV on average (70% of their mean size), and too low in 16. Against seven measured activation energies of eliminations from silanes, halodisilanes and germanes in the gas, r²SCAN+rVV10 with zero-point terms was off by 0.18 eV on average (8%), and missed our mark on the changes between like reactions (0.28 eV off, or about 100% of their mean size). On those molecules ωB97M-V (7%) and CCSD(T) (5%) met our marks. The highest step of one atom's removal didn't predict the measured activation energies of eight whole etches of Si and SiO₂, and missed our mark. Three of those, all by halogens or their atoms, had a stage for which no path to a stable product was found, and the other five were off by 0.8 eV on average (about 80%). These checks, and any counts of repeated searches, are from calculations in our DFT code, another code. The quickest 26 of 28 steps that were searched afresh in both codes had the same sort of outcome, though in one a search found only a part of the path. Their r²SCAN+rVV10 barriers and other energies differed by a mean 0.018 eV (under 2%), and by at most 0.05 eV but for two reaction energies (0.13 and 0.28 eV), whose searches probably found different products. The other 2 weren't compared. RPBE has no dispersion term, so can put a state that dispersion binds, as it does a large adsorbed molecule, far too high. The methods' agreement is therefore also counted without it."}], "members": [{"member": "to *Ge (a back bond)", "note": "Its path reached no stable product."}, {"member": "to *GeH (a dimer bond)", "note": "Its own record lists a doubt.", "r²SCAN+rVV10": -1.11, "HSE06-D3(BJ)": -1.12, "rev-vdW-DF2": -1.02, "RPBE": -0.33}, {"member": "to *Si (a back bond)", "note": "Its own record lists a doubt.", "r²SCAN+rVV10": -0.71, "HSE06-D3(BJ)": -0.68, "rev-vdW-DF2": -0.68, "RPBE": -0.1, "ωB97M-V on a cluster": -0.77}], "agreement": {"margin": 0.03, "all methods but RPBE and ωB97M-V on a cluster": {"on_each_member's_sign": {"agree": 2, "disagree": 0}, "on_each_pair's_order": {"agree": 1, "disagree": 0}}, "all methods": {"on_each_member's_sign": {"agree": 2, "disagree": 0}, "on_each_pair's_order": {"agree": 1, "disagree": 0}}, "HSE06-D3(BJ) against r²SCAN+rVV10": {"on_each_member's_sign": {"agree": 2, "disagree": 0}, "on_each_pair's_order": {"agree": 1, "disagree": 0}, "mean_difference": 0.01, "mean_absolute_difference_as_percent_of_the_mean_size": 2.2, "mean_absolute_difference_in_changes_between_members_as_percent_of_their_mean_size": 10.0}, "rev-vdW-DF2 against r²SCAN+rVV10": {"on_each_member's_sign": {"agree": 2, "disagree": 0}, "on_each_pair's_order": {"agree": 1, "disagree": 0}, "mean_difference": 0.06, "mean_absolute_difference_as_percent_of_the_mean_size": 6.6, "mean_absolute_difference_in_changes_between_members_as_percent_of_their_mean_size": 15.0}, "RPBE against r²SCAN+rVV10": {"on_each_member's_sign": {"agree": 2, "disagree": 0}, "on_each_pair's_order": {"agree": 1, "disagree": 0}, "mean_difference": 0.695, "mean_absolute_difference_as_percent_of_the_mean_size": 76.4, "mean_absolute_difference_in_changes_between_members_as_percent_of_their_mean_size": 42.5}}}]}